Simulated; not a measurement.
{"formula": "InSbSe4", "space_group": "P2/m", "property": "Mössbauer parameters", "of": {"nucleus": "121Sb"}, "method": {"name": "r²SCAN+rVV10", "program": "dft", "known_error": "In our tests its isomer shifts missed 16 measured ones by 0.5 mm/s on average, and its quadrupole couplings missed 83 measured ones of various elements, three of them Sb's, by 10% in the median."}, "notes": ["The parameters are for atoms at rest. Velocities are for the γ ray of 37.13 keV. The coupling is eQVzz, for the ground level's tabulated quadrupole moment Q of −543 mb (Stone, IAEA, INDC(NDS)-0833, 2021).", "The isomer shift is against InSb, from the density at the nucleus by a straight line that is fitted to the measured shifts of 16 sites. In our tests that line put InSb itself at +0.47 mm/s, and not at zero. How well it ranks similar crystals hasn't been tested.", "Spin–orbit coupling is left out, which can move the gradients at and beside In and Sb. In our tests it moved some heavy elements' by next to nothing, and Bi's in Bi₂Se₃ by over half."], "structure": {"cell": {"a": 6.118, "b": 3.83, "c": 6.658, "beta": 90.67}, "sites": [["In", "1a", 0, 0, 0], ["Sb", "1f", 0, 0.5, 0.5], ["Se", "2m", 0.2609, 0, 0.6635], ["Se", "2n", 0.2572, 0.5, 0.1775]], "relaxed_in": "r²SCAN+rVV10", "starting_structure": "a calculated one from the Alexandria database"}, "values": {"sites": {"Sb": {"isomer_shift_mm_per_s": 0.98, "quadrupole_coupling_mm_per_s": 1.47, "Vzz_1e21_V_per_m2": -3.34, "asymmetry": 0.08, "Vzz_axis": "towards a neighbouring Se"}}}, "ground_state": {"method": "r²SCAN+rVV10", "program": "dft", "energy_above_hull_meV_per_atom": 67, "magnetic_order": "none"}, "notes_on_the_results": {"notes": ["By Löwdin's projections, Sb's valence shell holds 1.51 s and 2.60 p electrons, of which the p orbital along the axis of Vzz holds 0.87 electrons, and the two across it 0.87 each on average. These counts move charge from anions to cations, so they compare only between sites with like neighbours, and to about 0.03 electron. In our tests an imbalance of under 0.2 electron followed the gradient poorly. In a few test crystals an s electron was worth about −19 mm/s of shift, and a p electron +1."]}, "run_times": {"this_property": ["r²SCAN+rVV10 single point with electric field gradients, 2 runs (6 atoms): 10 s (1,176 k-points) and 23 s (2,520 k-points) on 16 vCPUs (AMD EPYC).", "r²SCAN+rVV10 single point (6 atoms, 560 k-points): 12 s on 16 vCPUs (AMD EPYC).", "Together these used 12 vCPU-minutes."]}}